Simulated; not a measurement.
{"guest": "Si", "face": "Al₃Sc(111)", "about": "Si on the face and between the atoms under it. That bears on whether it gathers at the face of a growing film of Al3Sc, or is buried in it. The face was cut from the crystal with a = 4.09 Å, with Al and Sc outermost.", "coverage": "1 Si atom in the cell, or 1.1 on each nm²", "method": "Plane-wave PAW DFT in VASP 6.6.1, with its usual datasets at 450 eV. rev-vdW-DF2 made the structures, from the proposals of the learned potential PET-MAD. RPBE, BEEF-vdW and r²SCAN+rVV10 are single points on those, with all lengths scaled to each one's own lattice. The face is an ideal one, in a small cell with no other defect, and energies are electronic unless they say otherwise. The slab is Al54Sc18, 12.0 Å thick with its lowest 24 atoms held, in a cell of 0.87 nm² by 25.3 Å. Its k-mesh is 2×2 shifted for structures and 4×4 shifted for energies, which are extrapolated from a Gaussian smearing of 0.2 eV, and have a dipole correction. The slab's runs have no spin, and each state was tested for a magnet from one start in rev-vdW-DF2. Against rev-vdW-DF2's, lengths are +1.1% in RPBE, +0.1% in BEEF-vdW, -0.3% in r²SCAN+rVV10. A depth is measured from the surface that a ball of radius 4 Å traces as it rolls over the film's nuclei. An atom is on the face where that is negative, shallow down to 2.15 Å, and deep from there to 4.3 Å.", "search": "PET-MAD relaxed 107 starts of the atom, on the face and under it, and found 3 minima that leave the other atoms on their sites. DFT relaxed the lowest few of each zone, and also started in up to three shallow holes where PET-MAD has no minimum. A zone's state is the lowest that ended there. Any structure in which whole planes of the film had slid was set aside, even if lower, since these values are for the unfaulted film. PET-MAD then tried 0 bands between near minima, and 0 pushes of the atom. A top is the highest saddle that DFT converged on the lowest route that was found between two states, and was followed down on both sides. A route may begin at any site on the face whose depth is less than −0.8 Å, since moves along the face are taken to be easier. A lower state or route may exist, and a hop this near the face needn't have the bulk's barrier. Last, as a test, each buried state with a film atom over 0.6 Å off its clean site was shaken at random, by about 0.08 Å an atom, and relaxed again. One such shake can miss an unstable state.", "known_errors": ["Our check against measurements, mostly quoted ones, had only lone atoms in pure metals, with no halogen and only two on a lattice site. It added the interstitials' zero-point energies. For the deepest H's energy against the enthalpy of solution in the bulk, in 14 cases (H), rev-vdW-DF2 was off by a mean 0.11 eV (24% of their mean size), and by 21% in the changes between them, which met our mark. The first figure is 42% in RPBE, 52% in BEEF-vdW and 23% in r²SCAN+rVV10. For the face's state against the deepest, beside the enthalpy of segregation, in 15 cases (C, S, Si and H), rev-vdW-DF2 was off by a mean 0.29 eV (23% of their mean size), and by 56% in the changes between them, which missed our mark. The first figure is 25% in RPBE, 25% in BEEF-vdW and 30% in r²SCAN+rVV10. Those on a lattice site were off by 0.70 eV (50%) and 0.75 eV (79%), against measurements that we had marked beforehand as weak.", "For the barriers against measured ones, most of which are of diffusion in the bulk and were set beside the inner hop's, in 15 cases (C, H, N and O), rev-vdW-DF2 was off by a mean 0.24 eV (18% of their mean size), and by 34% in the changes between them, which missed our mark. The first figure is 17% in RPBE, 19% in BEEF-vdW and 19% in r²SCAN+rVV10.", "In random samples, the differences between a case's states and tops moved by a mean 0.01 eV (1% of their mean size) and at most 0.10 eV, in 174 cases, with two more k-points each way in rev-vdW-DF2. Lone atoms' formation energies then moved by a mean 0.01 eV (1% of their mean size) and at most 0.14 eV, in 171 cases. The Bader charges' grid wasn't tested.", "Our DFT code, a second code with its own datasets, differed on the energies between states and tops by a mean 0.02 eV (1% of their mean size) and at most 0.14 eV, in 122 cases, and in r²SCAN+rVV10 by a mean 0.02 eV (1% of their mean size) and at most 0.15 eV, in 122 cases. It didn't repeat the formation energies.", "On lattice sites, a larger slab moved those differences in rev-vdW-DF2 by a mean 0.11 eV (13% of their mean size) and at most 0.53 eV, in 18 cases, and the formation energies by a mean 0.09 eV (5% of their mean size) and at most 0.59 eV, in 20 cases.", "Between the atoms, a larger slab moved those differences in rev-vdW-DF2 by a mean 0.08 eV (4% of their mean size) and at most 0.37 eV, in 9 cases, and the formation energies by a mean 0.05 eV (4% of their mean size) and at most 0.20 eV, in 9 cases.", "With three times the starts, on the same potential, 1 of 119 states and 1 of 15 tops were new or over 0.05 eV lower."], "barriers": {"from the face to the shallow state": "None is given, as the shallow state fell when shaken.", "from the shallow state to the deep state": "None is given, as the shallow state fell when shaken."}, "doubts": ["Some of these results are doubtful; see the notes after them."], "notes_on_the_results": {"doubts": ["The shallow state isn't the lowest that was found. A structure with one of the film's atoms moved by over 1.5 Å lies 0.78 eV lower, in rev-vdW-DF2 on the structures' mesh, and such structures weren't sought for themselves.", "The deep state has one of the film's atoms 1.3 Å off its site, so its energy includes that rearrangement.", "The deep state isn't the lowest that was found. A structure with one of the film's atoms moved by over 1.5 Å lies 1.72 eV lower, in rev-vdW-DF2 on the structures' mesh, and such structures weren't sought for themselves."]}, "run_times": ["rev-vdW-DF2 single points on a crystal at several volumes in VASP, 2 runs (2 to 4 atoms): 395 to 396 s each on 16 vCPUs (AMD EPYC).", "RPBE single points on a crystal at several volumes in VASP, 2 runs (2 to 4 atoms): 23 to 30 s each on 16 vCPUs (AMD EPYC).", "BEEF-vdW single points on a crystal at several volumes in VASP, 2 runs (2 to 4 atoms): 395 to 408 s each on 16 vCPUs (AMD EPYC).", "r²SCAN+rVV10 single points on a crystal at several volumes in VASP, 2 runs (2 to 4 atoms): 170 to 367 s each on 16 vCPUs (AMD EPYC).", "a search with the learned potential PET-MAD, 4 runs (72 to 73 atoms): 30 to 302 s each on 16 vCPUs (AMD EPYC).", "rev-vdW-DF2 relaxation of a slab in VASP, with the learned potential PET-MAD choosing the steps, 12 runs (72 to 73 atoms): 324 to 677 s each on 16 vCPUs (AMD EPYC, Intel Xeon).", "rev-vdW-DF2 single point on a slab in VASP, with Bader's charges by critic2, 5 runs (72 to 73 atoms): 412 to 916 s each on 16 vCPUs (AMD EPYC, Intel Xeon).", "RPBE, BEEF-vdW and r²SCAN+rVV10 single points on a slab in VASP, 5 runs (72 to 73 atoms): 2,710 to 4,895 s each on 16 vCPUs (AMD EPYC, Intel Xeon).", "rev-vdW-DF2 test for spin in VASP (72 atoms): 769 s on 16 vCPUs (AMD EPYC).", "rev-vdW-DF2 test for spin, force constants of a guest, and single point without it in VASP, 4 runs (73 atoms): 1,149 to 2,098 s each on 16 vCPUs (AMD EPYC).", "rev-vdW-DF2 band between two minima in VASP, with the learned potential PET-MAD choosing the steps (73 atoms): 2,114 s on 32 vCPUs (Intel Xeon)."]}